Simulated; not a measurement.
{"formula": "PuP2H8Cl6", "space_group": "Fm-3m", "property": "band gap", "method": {"name": "HSE06, without phonons or spin–orbit coupling", "program": "dft", "known_error": "We have no test on such magnets, and in our tests on four magnetic dioxides of actinides HSE06 missed the measured gap by 0.3 eV on average."}, "notes": ["Whether the gap is direct is judged in the zone of the magnetic cell, which is twice as large as the crystal's primitive cell and folds its bands.", "Spin–orbit coupling, which is left out, splits a partly filled f shell, and may change this gap markedly.", "The remaining notes are on the crystal's structure and ground state.", "A partly filled 5f shell has several states in r²SCAN, and a calculation can end in one that is up to 0.1 eV per atom above the lowest, with another gap and another ranking of the magnetic orders.", "r²SCAN puts the filled 5f levels of plutonium too high and the empty ones too low, so the real gap may be much wider than r²SCAN's.", "r²SCAN+rVV10 can choose the wrong magnetic order, or give one to a crystal that really has none."], "caution": "The crystal's structure or ground state is in some doubt; see the notes after the results.", "values": {"band_gap_eV": 3.2, "gap_type": "indirect, but nearly direct", "least_direct_gap_eV": 3.22, "band_gap_with_spin_orbit_eV": null}, "structure": {"cell": {"a": 10.65}, "sites": [["Pu", "4a", 0, 0, 0], ["P", "8c", 0.25, 0.25, 0.25], ["H", "32f", 0.3258, 0.3258, 0.3258], ["Cl", "24e", 0.2433, 0, 0]], "relaxed_in": "r²SCAN+rVV10", "starting_structure": "a calculated one, made by putting other elements into a structure from the Materials Project or the Crystallography Open Database and relaxing it with the learned potential PET-OMat"}, "ground_state": {"method": "r²SCAN+rVV10", "program": "dft", "energy_above_hull_meV_per_atom": 24, "band_gap_eV": 0.89, "band_gap_with_spin_orbit_eV": 0.62, "magnetic_order": "antiferromagnetic"}, "notes_on_the_results": {"notes": ["HSE06 with spin–orbit coupling isn't set up here for magnets. The change that the coupling makes in r²SCAN+rVV10 would leave a gap of 2.93 eV, but what it does to this partly filled shell there needn't hold in HSE06.", "The remaining notes are on the crystal's structure and ground state.", "The ground state's moments on plutonium are the spins alone, without the orbital moments that spin–orbit coupling brings. The real moments on plutonium, and their order, may be quite different, or they may vanish.", "The spins lie 7.5 Å or more apart and hardly couple, so they would be paramagnetic at all but the lowest temperatures.", "A run with spin–orbit coupling can settle in several states, so it was started both afresh and from the saved density of a run without the coupling. The start from the density gives the values with the coupling, since it ended 53 meV per Pu atom below the fresh start, which had a gap of 0.52 eV. These starts can't rule out a still lower state. Each run that read the density was on the DFT code, and its time includes a repeat of the run that saved it."]}, "run_times": {"this_property": ["HSE06 single point with band energies (34 atoms, 18 k-points, bands at 5 k-points, spin-polarised): 11 min on 16 vCPUs (Intel Xeon).", "HSE06 single point with band energies (34 atoms, 18 k-points, bands at 5 k-points, spin-polarised): 5.2 min on 32 vCPUs (Intel Xeon).", "PBEsol+U single point, 2 runs (34 atoms, 4 k-points, spin-polarised): 14 to 17 s each on 4 vCPUs (Intel Xeon).", "PBEsol+U search for the lowest filling of the orbitals (34 atoms, 4 k-points, spin-polarised, light settings): 42 s on 4 vCPUs (Intel Xeon).", "Together these used 5.7 vCPU-hours."]}}